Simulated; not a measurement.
{"material": "amorphous SiO₂/largely crystalline HfO₂ with an oxide layer of 75% Nd and 25% In", "family": "dipole layers between amorphous silica and largely crystalline hafnia", "design": {"dopant": "In", "codopant": "Nd", "share": 75}, "added_cations_1e14_per_cm2": {"In": 1.81, "Nd": 5.44}, "method": "Learned potentials made this structure. NEP89 quenched the two films, and PET-MAD relaxed them, and then, with every mass set to 25 u, melted the middle of the stack at 5000 K, held it at 3200 K for 4.5 ps, cooled it to 1400 K in 9 ps and then to 100 K, and relaxed it. r²SCAN in our DFT code at 500 eV (PAW, Γ point, dipole correction) then relaxed it for up to 12 steps, towards 0.12 eV/Å. Atoms tagged 0 stayed where the potentials put them, and those tagged 2 moved as one body. The undoped stacks' and crystalline oxides' values were calculated beforehand in our DFT code, with the same PAW files. A threshold shift is the vacuum step of a blank, which is the same stack with a layer of HfO₂, less this stack's. The learned potential is poor for open 4f shells, so it melted La in place of Nd, and only the DFT relaxation tells the two apart. There Nd is trivalent, with its 4f electrons held in the core, so their levels are left out of the gap.", "check_against_measurements": "This method missed its check: for six elements, differences between mean shifts were 0.32 V off, where 0.25 was allowed and predicting no change gives 0.44. That supports a large change's direction, and not its size. The other quantities are unchecked. No measured shift was compared for In. No measured shift was compared for Nd.", "limits": "There is no silicon channel, gate metal or fixed charge, and the layer was put at the interface by hand. The potentials have no explicit long-range electrostatics. PET-MAD's energies favour large dipoles more than r²SCAN's do, so it probably exaggerates differences between layers. The slab's free faces can set its gap. The melt's height is fixed by an assumed volume for each oxide, which the added thickness mostly repeats.", "note": "This is one small glass. Its step scatters from glass to glass by 0.6 to 1.2 V, depending on the layer, so only the mean of many is a prediction. A state's shares are as our DFT code divides it among the atoms, and another division would give other shares.", "caution": "Some of these results are doubtful; see the notes after them.", "zero_of_the_shifts": "The blank only adds HfO₂ to HfO₂, which should shift nothing, yet its vacuum step lies 0.26 ± 0.05 V from that of the stack with no layer, for an unknown cause. So the zero of these shifts is unsure by about that much, and those from the blank were mostly more negative than the measured ones.", "threshold_shift_of_all_cells_V": {"mean": -0.506, "standard_error": 0.07, "cells": 128, "mean_from_the_stack_with_no_layer": -0.242}, "r2SCAN": {"vacuum_step_hafnia_less_silica_eV": -0.828, "slab_gap_eV": 3.676, "highest_filled_state_shares": {"Si": 0.0, "O": 0.95, "Hf": 0.05, "Nd": 0.0, "In": 0.0}, "lowest_empty_state_shares": {"Si": 0.03, "O": 0.55, "Hf": 0.04, "Nd": 0.05, "In": 0.32}, "threshold_shift_V": -0.7, "largest_force_left_eV_per_angstrom": 0.358, "dopants": {"In": {"effective_coordination_number": 4.55, "oxygen_bond_angstrom": 2.145, "share_of_its_oxygens_on_Si": 0.67, "share_of_its_oxygens_on_Hf": 0.33}, "Nd": {"effective_coordination_number": 5.1, "oxygen_bond_angstrom": 2.387, "share_of_its_oxygens_on_Si": 0.59, "share_of_its_oxygens_on_Hf": 0.48}}, "Si_O_Si_bridges": 39, "oxygens_on_one_Si": 18, "O_O_bonds": 0}, "structure_from_the_learned_potentials": {"cell_angstrom": [10.5, 10.5, 29.0], "elements": "Si O O O O O O O O O Si O Si O O Si Si Si O O O O Si O O O O O Si O O Si O O O Si Si O O O O O O O O Si O Si O O Si Si Si O Si Si Si Si O O Si O O Si O O O Si O O Si O O O Hf Hf Hf O O Hf Hf O O O O Hf O O O Hf O O Hf O O O Hf O O Hf Hf Hf O Hf O O O O Hf O Hf O O O Hf Hf O O O O Hf O Hf O Hf O O O O Hf O O O O O O O Hf O O O O Hf Hf O Nd O Nd In Nd O O O O O Nd O Nd O In O Nd O O", "tags": "10111111100010110000100100100100111111000100100010111111100011001100011121121111111122221112121212122121122122222111212221212212122211211121122211111111111111111111", "positions_angstrom": [[4.916, 0.444, 16.092], [1.604, 3.578, 8.411], [8.892, 1.71, 9.398], [0.016, 3.327, 10.636], [6.918, 8.119, 11.386], [8.281, 9.653, 9.63], [6.67, 10.305, 12.846], [5.5, 5.072, 10.536], [5.32, 9.983, 10.58], [5.848, 6.997, 8.774], [1.526, 3.075, 6.878], [8.261, 9.441, 5.147], [9.194, 2.385, 10.811], [1.726, 1.472, 6.813], [9.988, 5.737, 13.712], [3.456, 4.525, 14.382], [8.939, 3.014, 5.793], [4.393, 4.19, 6.82], [9.164, 0.213, 7.27], [5.529, 4.785, 5.762], [3.666, 1.363, 9.712], [5.599, 0.946, 5.976], [9.341, 0.075, 5.652], [2.116, 3.942, 13.697], [7.541, 5.536, 7.331], [2.897, 3.779, 6.214], [5.972, 7.518, 18.26], [0.413, 10.182, 5.39], [8.28, 0.438, 8.59], [1.832, 7.236, 12.055], [4.138, 5.215, 8.053], [7.196, 8.347, 5.779], [2.933, 9.409, 9.891], [4.867, 8.364, 12.863], [0.551, 9.779, 12.817], [0.626, 0.296, 11.601], [1.475, 9.256, 9.226], [8.106, 3.696, 14.856], [1.435, 9.415, 7.63], [3.192, 10.084, 5.742], [8.231, 4.339, 5.09], [9.83, 1.27, 11.868], [5.116, 2.912, 7.516], [6.744, 0.899, 8.305], [8.376, 6.974, 9.526], [7.1, 5.345, 5.772], [7.702, 2.66, 6.817], [7.386, 6.855, 8.275], [0.528, 10.28, 10.062], [7.171, 6.848, 5.091], [1.376, 3.92, 9.959], [4.78, 5.91, 9.381], [3.236, 1.998, 11.151], [8.099, 3.097, 11.711], [4.179, 10.35, 9.516], [8.332, 8.267, 10.52], [5.85, 9.272, 11.919], [1.708, 10.411, 6.374], [7.702, 8.119, 7.309], [9.097, 1.572, 5.001], [4.781, 8.453, 17.676], [6.707, 2.468, 20.308], [4.488, 10.1, 7.971], [6.295, 1.896, 7.114], [1.098, 7.744, 9.517], [1.93, 1.23, 11.779], [5.653, 8.899, 5.797], [4.717, 10.113, 6.362], [10.487, 3.394, 6.304], [2.676, 3.471, 10.796], [1.982, 6.817, 10.515], [3.561, 6.71, 10.138], [4.796, 6.025, 23.998], [3.448, 6.108, 19.275], [0.126, 10.098, 14.965], [6.235, 9.528, 22.472], [8.083, 2.077, 16.236], [1.211, 4.326, 18.27], [9.299, 8.498, 14.479], [7.612, 0.655, 19.768], [7.206, 7.74, 19.845], [6.272, 5.932, 20.39], [6.8, 4.256, 17.886], [3.696, 8.947, 18.811], [2.355, 6.027, 23.947], [0.985, 2.527, 22.466], [10.047, 9.527, 23.998], [5.12, 0.778, 22.18], [6.329, 9.623, 20.336], [7.433, 4.345, 19.756], [8.782, 0.698, 14.954], [10.369, 7.777, 22.184], [0.178, 7.635, 13.121], [5.121, 7.776, 22.185], [3.631, 6.137, 14.153], [10.371, 4.278, 22.182], [8.561, 5.648, 15.078], [2.355, 2.527, 23.94], [5.598, 9.727, 17.011], [8.901, 4.276, 23.575], [6.238, 2.527, 22.477], [0.07, 2.547, 18.69], [10.047, 6.026, 23.998], [10.441, 9.685, 18.761], [6.17, 1.267, 15.43], [5.12, 4.276, 22.184], [2.396, 0.775, 21.985], [1.095, 6.023, 20.376], [0.986, 6.028, 22.472], [2.355, 9.531, 23.945], [3.648, 4.274, 23.573], [7.606, 2.53, 23.954], [7.648, 4.272, 21.991], [7.479, 1.192, 17.89], [2.458, 4.378, 19.898], [10.259, 5.851, 18.552], [7.648, 0.782, 21.991], [10.343, 9.861, 16.86], [7.647, 7.777, 21.99], [4.796, 9.526, 23.996], [3.649, 0.775, 23.57], [4.009, 1.317, 17.083], [6.235, 6.026, 22.474], [1.39, 8.404, 14.708], [3.65, 7.775, 23.574], [7.605, 9.53, 23.945], [9.626, 0.968, 19.543], [2.398, 4.278, 21.986], [8.61, 9.143, 19.272], [8.9, 7.776, 23.574], [10.049, 2.525, 23.995], [10.369, 0.776, 22.18], [4.447, 1.906, 12.143], [3.876, 3.298, 19.124], [4.796, 2.524, 23.999], [1.527, 1.198, 18.074], [4.928, 4.054, 13.828], [2.303, 7.699, 19.817], [7.606, 6.028, 23.947], [9.493, 8.057, 11.578], [8.601, 6.362, 19.497], [2.398, 7.776, 21.99], [0.985, 9.527, 22.47], [8.901, 0.776, 23.575], [4.106, 7.549, 16.52], [3.268, 0.994, 19.6], [1.388, 2.61, 20.346], [0.097, 3.19, 13.544], [2.285, 2.2, 16.331], [7.232, 9.198, 14.829], [4.131, 10.163, 14.932], [9.468, 5.977, 16.762], [9.887, 2.64, 16.807], [9.355, 4.001, 19.363], [1.191, 5.456, 10.241], [6.353, 2.24, 13.111], [1.104, 1.416, 14.854], [5.556, 6.05, 12.595], [3.31, 4.022, 15.968], [3.421, 8.206, 14.59], [1.375, 9.555, 20.263], [4.792, 5.159, 17.567], [7.017, 6.73, 14.529], [0.741, 7.71, 18.515]]}, "structure_after_r2SCAN": {"cell_angstrom": [10.5, 10.5, 29.0], "elements": "Si O O O O O O O O O Si O Si O O Si Si Si O O O O Si O O O O O Si O O Si O O O Si Si O O O O O O O O Si O Si O O Si Si Si O Si Si Si Si O O Si O O Si O O O Si O O Si O O O Hf Hf Hf O O Hf Hf O O O O Hf O O O Hf O O Hf O O O Hf O O Hf Hf Hf O Hf O O O O Hf O Hf O O O Hf Hf O O O O Hf O Hf O Hf O O O O Hf O O O O O O O Hf O O O O Hf Hf O Nd O Nd In Nd O O O O O Nd O Nd O In O Nd O O", "tags": "10111111100010110000100100100100111111000100100010111111100011001100011121121111111122221112121212122121122122222111212221212212122211211121122211111111111111111111", "positions_angstrom": [[5.245, 0.818, 15.974], [1.604, 3.578, 8.411], [8.92, 1.719, 9.385], [0.106, 3.352, 10.672], [6.966, 8.224, 11.408], [8.316, 9.66, 9.628], [6.856, 10.537, 12.698], [5.409, 5.243, 10.633], [5.325, 10.024, 10.551], [5.848, 6.997, 8.774], [1.526, 3.075, 6.878], [8.261, 9.441, 5.147], [9.253, 2.417, 10.782], [1.726, 1.472, 6.813], [10.108, 5.799, 13.754], [3.681, 4.714, 14.255], [8.939, 3.014, 5.793], [4.393, 4.19, 6.82], [9.164, 0.213, 7.27], [5.529, 4.785, 5.762], [3.735, 1.452, 9.67], [5.599, 0.946, 5.976], [9.341, 0.075, 5.652], [2.327, 4.222, 13.564], [7.541, 5.536, 7.331], [2.897, 3.779, 6.214], [6.573, 8.055, 18.043], [0.413, 10.182, 5.39], [8.28, 0.438, 8.59], [1.899, 7.166, 12.018], [4.138, 5.215, 8.053], [7.196, 8.347, 5.779], [2.91, 9.522, 9.912], [5.078, 8.638, 13.004], [0.762, 9.812, 12.659], [0.703, 0.417, 11.526], [1.462, 9.346, 9.229], [8.284, 3.799, 14.663], [1.435, 9.415, 7.63], [3.192, 10.084, 5.742], [8.231, 4.339, 5.09], [9.879, 1.333, 11.879], [5.116, 2.912, 7.516], [6.744, 0.899, 8.305], [8.373, 6.986, 9.536], [7.1, 5.345, 5.772], [7.702, 2.66, 6.817], [7.386, 6.855, 8.275], [0.533, 10.441, 9.979], [7.171, 6.848, 5.091], [1.424, 3.982, 9.934], [4.737, 5.966, 9.379], [3.318, 2.124, 11.103], [8.143, 3.198, 11.586], [4.177, 10.416, 9.503], [8.39, 8.284, 10.525], [5.97, 9.468, 11.893], [1.708, 10.411, 6.374], [7.702, 8.119, 7.309], [9.097, 1.572, 5.001], [5.289, 8.828, 17.487], [7.279, 3.11, 20.076], [4.488, 10.1, 7.971], [6.295, 1.896, 7.114], [1.024, 7.869, 9.589], [1.959, 1.412, 11.68], [5.653, 8.899, 5.797], [4.717, 10.113, 6.362], [10.487, 3.394, 6.304], [2.769, 3.607, 10.732], [1.957, 6.863, 10.452], [3.486, 6.84, 9.943], [5.384, 6.638, 23.774], [3.95, 6.652, 18.958], [0.373, 10.274, 14.764], [6.822, 10.141, 22.248], [8.422, 2.242, 16.01], [1.71, 4.929, 18.032], [9.553, 8.659, 14.44], [8.13, 1.258, 19.569], [7.78, 8.352, 19.626], [6.833, 6.556, 20.191], [7.26, 4.986, 17.559], [4.254, 9.468, 18.574], [2.942, 6.64, 23.723], [1.572, 3.14, 22.243], [10.634, 10.14, 23.774], [5.708, 1.391, 21.957], [6.882, 10.215, 20.132], [7.932, 4.986, 19.459], [9.009, 0.724, 14.901], [10.956, 8.39, 21.96], [0.306, 7.669, 13.116], [5.709, 8.389, 21.961], [3.921, 6.34, 14.219], [10.958, 4.891, 21.958], [8.707, 5.728, 15.182], [2.942, 3.141, 23.716], [6.026, 10.002, 16.569], [9.488, 4.889, 23.352], [6.825, 3.14, 22.253], [0.572, 3.175, 18.351], [10.634, 6.64, 23.774], [11.022, 10.333, 18.563], [6.429, 1.565, 15.15], [5.708, 4.889, 21.96], [2.984, 1.388, 21.761], [1.662, 6.607, 20.169], [1.573, 6.641, 22.248], [2.942, 10.144, 23.721], [4.236, 4.888, 23.349], [8.193, 3.143, 23.73], [8.236, 4.886, 21.767], [7.671, 1.642, 17.713], [2.956, 4.958, 19.677], [10.784, 6.461, 18.324], [8.236, 1.395, 21.768], [11.014, 10.264, 16.656], [8.235, 8.39, 21.766], [5.383, 10.139, 23.772], [4.236, 1.388, 23.346], [4.545, 1.724, 17.092], [6.822, 6.639, 22.25], [1.598, 8.497, 14.603], [4.237, 8.388, 23.35], [8.192, 10.143, 23.721], [10.105, 1.626, 19.237], [2.986, 4.892, 21.762], [9.186, 9.765, 19.076], [9.487, 8.389, 23.35], [10.636, 3.139, 23.772], [10.956, 1.389, 21.956], [4.492, 1.974, 12.127], [4.387, 3.884, 18.9], [5.383, 3.137, 23.775], [1.947, 1.657, 17.843], [5.133, 4.281, 13.599], [2.848, 8.268, 19.588], [8.193, 6.641, 23.723], [9.524, 8.065, 11.61], [9.154, 6.949, 19.304], [2.985, 8.39, 21.766], [1.573, 10.14, 22.246], [9.488, 1.39, 23.351], [4.553, 7.858, 16.411], [3.699, 1.591, 19.365], [1.914, 3.182, 20.078], [0.317, 3.44, 13.371], [2.726, 2.119, 15.925], [7.483, 9.336, 14.612], [4.017, 10.706, 15.075], [9.884, 6.374, 16.603], [10.158, 3.035, 16.565], [9.846, 4.581, 19.075], [1.156, 5.521, 10.107], [6.454, 2.452, 12.954], [1.259, 1.651, 14.565], [5.728, 6.314, 12.625], [3.663, 4.088, 15.775], [3.612, 8.481, 14.622], [1.97, 10.171, 20.036], [5.08, 5.48, 17.244], [7.266, 6.869, 14.47], [1.278, 8.302, 18.333]]}, "notes_on_the_results": {"known_limit": "Where our DFT code holds a lanthanide's 4f shell in the core, it uses pslibrary's PAW files with an added f projector. That projector was set by agreement with VASP, so a repeat in VASP isn't wholly independent. "}, "run_times": ["melt and quench of 2 cells with the learned potential PET-MAD, 64 runs (164 atoms): 2,383 to 6,488 s each on 4 vCPUs (AMD EPYC, Intel Xeon).", "r²SCAN relaxation in our DFT code, 128 runs (164 atoms): 178 to 1,226 s each on 16 vCPUs (AMD EPYC, Intel Xeon).", "HSE06 single point in our DFT code, 4 runs (164 atoms): 500 to 1,017 s each on 16 vCPUs (AMD EPYC, Intel Xeon)."]}